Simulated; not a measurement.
{"formula": "EuIrGe3", "space_group": "I4mm", "property": "the elastic constants, and the bulk, shear and Young's moduli", "method": {"name": "small strains, starting from the crystal as relaxed in LDA", "program": "our DFT code", "run_in": "LDA", "as_run": ["Our DFT code strained the relaxed crystal, in LDA."], "in_general": "The cell is strained slightly along each independent direction, its atoms are relaxed, and the elastic constants are read from the stresses, in the ground state's own method and magnetic order. The moduli are Hill's means for a dense polycrystal at 0 K. They say how a perfect crystal gives at first, and nothing of when it yields or breaks. Our DFT code, VASP or ABINIT gives the forces and stresses, and our own scripts fit the constants to them. Outside our DFT code they also relax the atoms, and they correct VASP's stress for its cutoff."}, "notes": ["Our DFT code strained the relaxed crystal, in LDA."], "values": {"bulk_modulus_in_GPa": 112, "shear_modulus_in_GPa": 48, "Young's_modulus_in_GPa": 125}, "structure": {"cell": {"a": 4.347, "c": 9.924}, "sites": [["Eu", "2a", 0, 0, 0], ["Ir", "2a", 0, 0, 0.3456], ["Ge", "2a", 0, 0, 0.5828], ["Ge", "4b", 0, 0.5, 0.2394]], "relaxed_in": "LDA", "starting_structure": "a calculated one from the Materials Project"}, "notes_on_the_results": {"notes": ["Elastic constants in GPa (atoms relaxed under strains of about 2%, x along a and y in the plane of a and b): C₁₁ = 186, C₁₂ = 58.2, C₁₃ = 84.7, C₃₃ = 183, C₄₄ = 42.5, C₆₆ = 46.5.", "A polycrystal, by Hill's mean: bulk modulus 112 GPa, shear modulus 47.6 GPa, Young's modulus 125 GPa, Poisson's ratio 0.31."]}, "run_times": {"this_calculation": ["Our DFT code, LDA relaxation in a fixed cell for the elastic constants, 5 runs (10 atoms, 1,792 k-points, spin-polarised): from 1.7 min (3 steps) to 11 min (5 steps) on 16 vCPUs (AMD EPYC), summing to 24 min."]}}